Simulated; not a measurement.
{"formula": "CrGe2F6", "space_group": "C2/c", "property": "relaxed structure and formation energy", "method": {"name": "r²SCAN+U+rVV10 (U = 1 eV on Cr)", "program": "dft", "known_error": "On oxides and halides with a U in our tests, it missed measured formation enthalpies by 0.03 eV per atom and volumes by 2% on average; but in 131 F-rich crystals, r²SCAN+rVV10, mostly without a U, made every volume smaller than the measured one, by 6% on average. Its competing phases and elements may have used any of our builds. Put on one zero, their energies agreed within 0.13 meV per atom in nine of ten, but about one magnetic run in fifty ended in another state."}, "notes": ["A learned potential took the relaxation's first steps, and DFT finished it. No distortion of lower symmetry was looked for, except any that an order of spins or orbitals brings, so the crystal may be unstable against one.", "The hull is built from a list of measured and predicted phases of these elements, in the same method. Most of those were relaxed by a learned potential and then loosely by DFT, which in a few left the potential's cell as it was.", "The energies of the metals with a U, and of O₂, F₂ and Cl₂, each have a shift that is fitted to measured formation enthalpies.", "In our tests on fluorides of Cr and Co, the method favoured the metal's higher valence by about 0.2 eV per metal atom, which bears on the energy above the hull.", "A label such as F1 counts that element's sites, in the structure's order.", "The formation energy is relative to Cr's fitted energy, diamond Ge and F₂'s fitted energy.", "Its gap is called direct or indirect in the zone of the magnetic cell, which is twice as large as the crystal's primitive cell and folds its bands.", "In our tests on five chlorides and bromides, the gap in r²SCAN with a U was up to 1.5 eV too narrow. We have tested no fluoride, whose gap may be several eV too narrow.", "r²SCAN+U+rVV10 can choose the wrong magnetic order, or give one to a crystal that really has none."], "caution": "Some of these results are doubtful; see the notes after them.", "values": {"formation_energy_eV_per_atom": -2.253, "energy_above_hull_meV_per_atom": 202, "band_gap_eV": 2.55, "gap_is_direct": true, "least_direct_gap_eV": 2.55, "density_g_per_cm3": 3.5, "volume_Å3_per_atom": 16.42, "magnetic_order": "antiferromagnetic", "kind_of_order_is_decided_in_this_method": true, "net_moment_μB_per_formula_unit": 0.0, "dimensions_of_bonding": 1, "is_polar": false, "nearest_neighbours_Å": {"Ge–F": 1.81, "Cr–F": 1.99}, "neighbours": {"Cr": "6 F (4 at 1.99 and 2 at 2.51 Å)", "Ge": "4 F (3 at 1.81 to 2.02 and 1 at 2.40 Å) [GeF₄, all to one side, with angles of 76 to 149°]", "F1": "2 Cr at 1.99 and 2.51 Å and 1 Ge at 2.02 Å", "F2": "2 Ge at 1.81 and 2.40 Å (139° apart)", "F3": "1 Ge at 1.98 Å and 1 Cr at 1.99 Å (Ge–F–Cr 104°)"}, "shortest_distances_of_other_pairs_Å": {"Cr–Ge": 3.12, "Cr–Cr": 3.53, "Ge–Ge": 3.95}, "lowest_mixture_of_other_formulas": [{"formula": "Ge3F8", "space_group": "P2_1/c", "share_of_atoms": 0.458, "formation_energy_eV_per_atom": -2.404, "structure_is_from": "the Materials Project"}, {"formula": "CrF3", "space_group": "R-3c", "share_of_atoms": 0.444, "formation_energy_eV_per_atom": -3.045, "structure_is_from": "the Materials Project"}, {"formula": "Ge", "share_of_atoms": 0.097}], "energy_above_that_mixture_meV_per_atom": 202}, "structure": {"cell": {"a": 10.128, "b": 12.084, "c": 5.522, "beta": 119.03}, "sites": [["Cr", "4e", 0, 0.0907, 0.25], ["Ge", "8f", 0.175, 0.3829, 0.6702], ["F", "8f", 0.1126, 0.0788, 0.0401], ["F", "8f", 0.1415, 0.4806, 0.0147], ["F", "8f", 0.2066, 0.1424, 0.5223]], "relaxed_in": "r²SCAN+U+rVV10 (U = 1 eV on Cr)", "before_relaxation": {"source": "a calculated one from the Alexandria database", "space_group": "C2/c", "cell": {"a": 11.065, "b": 12.862, "c": 5.836, "beta": 119.49}, "sites": [["Cr", "4e", 0, 0.0709, 0.25], ["Ge", "8f", 0.1964, 0.3867, 0.6728], ["F", "8f", 0.1034, 0.0669, 0.0419], ["F", "8f", 0.1578, 0.4867, 0.0047], ["F", "8f", 0.1888, 0.1484, 0.4918]]}}, "notes_on_the_results": {"notes": ["In a separate calculation of its elastic constants at 0 K, a strain lowered the structure's energy, so it came out mechanically unstable. These values are for it undistorted.", "Through its 6 F, Cr shares edges with 2 Cr and 2 Ge, and corners with 2 Ge. Through its 4 F, Ge shares an edge with 1 Cr, and corners with 1 Cr and 2 Ge (Ge–F–Ge 139°).", "The strongest bonds, judged by their lengths, form chains, and the shortest contact between those is F–F at 2.80 Å.", "Another structure of this formula, one from Alexandria in space group P-1, lies 71 meV per atom below the crystal. That structure has a formation energy of −2.325 eV per atom and 15.1 Å³ per atom, and is listed with 9 atoms in its primitive cell. On its own mesh of k-points, that structure's gap is 2.0 eV in r²SCAN+U+rVV10 (a full calculation may find another magnetic order, and a gap that differs by about 1 eV).", "Occupations of the d shells' natural orbitals, out of 1 for each spin, with U = 1 eV on Cr: Cr, majority 0.99 × 2, 0.98, 0.95, 0.17 and minority 0.13, 0.06 × 2, 0.04, 0.03.", "The electrons with a U may settle in several states, and this is the lowest that a search found in this cell."]}, "run_times": {"relaxation_and_ground_state": ["The learned potential PET-OMat, first guess at the structure, which DFT may not use (18 atoms): 8 s on 4 vCPUs (AMD EPYC).", "r²SCAN+U+rVV10 single point, 18 runs (spin-polarised): from 8 s (18 atoms, 36 k-points) to 25 s (36 atoms, 48 k-points, light settings) on 16 vCPUs (AMD EPYC), summing to 4.0 min.", "r²SCAN+U+rVV10 single point, 5 runs (18 atoms, spin-polarised, light settings): from 14 s to 20 s (both of those: 24 k-points) on 4 vCPUs (AMD EPYC), summing to 80 s.", "r²SCAN+U+rVV10 search for the lowest filling of the orbitals, 2 runs (spin-polarised, light settings): 24 s (18 atoms, 12 k-points) and 44 s (36 atoms, 6 k-points) on 4 vCPUs (AMD EPYC).", "r²SCAN+U+rVV10 relaxation, 7 runs (spin-polarised): from 12 s (18 atoms, 36 k-points, 2 steps) to 54 s (36 atoms, 16 k-points, 13 steps) on 16 vCPUs (AMD EPYC), summing to 3.8 min.", "r²SCAN+U+rVV10 single point with band energies, 3 runs (36 atoms, 84 k-points, spin-polarised): from 36 s (bands at 17 k-points) to 86 s (bands at 57 k-points) on 16 vCPUs (AMD EPYC), summing to 2.9 min.", "Together these used 3.0 vCPU-hours."]}}